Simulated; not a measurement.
{"formula": "Ba2ZnF6", "space_group": "Cmce", "property": "Seebeck coefficient against doping and temperature", "of": {"carriers": "electrons"}, "method": {"name": "Boltzmann equation at a constant relaxation time, on HSE06's bands with spin–orbit coupling, as our own script fitted them to its levels and r²SCAN's", "program": "The DFT code and BoltzTraP2 26.3.1", "known_error": "In our only tests with gaps over 1 eV in r²SCAN, on three oxides and TiCoSb, whose gaps reach 2.2 eV, it fell short of all 14 measured coefficients, typically by a third. Our checks add no k-points between the lines that a note describes, so a value can occasionally be off by several times what they show, above all where many bands cross near an edge, as in a supercell."}, "notes": ["Each mass is that of one parabolic band with as many electrons and the same conductivity or Seebeck coefficient.", "The values without an axis are for grains of all orientations side by side.", "While one sign of carrier conducts, the coefficient depends on how the relaxation time changes with energy, and not on its length. The second set of values has scattering in proportion to the density of states, which in doped crystals missed measurements by more, nearly always falling short, and sometimes had the wrong sign.", "The highest power factor is sought among the dopings of 10¹⁷ to 10²¹ per cm³ that give the coefficient the carriers' own sign, and leave the Fermi level within 0.5 eV of the gap.", "Doping only moves the Fermi level in the static crystal's bands, which is crude at 10²¹ per cm³. Phonon drag and polarons are left out, and whether the crystal can be so doped or so heated isn't calculated.", "The remaining notes are on the crystal's structure and ground state.", "The gap of a halide in r²SCAN is typically 25 to 35% too narrow, by our tests."], "caution": "Some of these results are doubtful; see the notes after them.", "structure": {"cell": {"a": 16.207, "b": 5.787, "c": 5.787}, "sites": [["Ba", "8d", 0.3491, 0, 0], ["Zn", "4a", 0, 0, 0], ["F", "8d", 0.1192, 0, 0], ["F", "8e", 0.25, 0.2483, 0.25], ["F", "8f", 0, 0.1968, 0.6968]], "relaxed_in": "r²SCAN", "starting_structure": "a guess, made by putting other elements into another crystal's structure, and relaxing or resizing it with learned potentials"}, "values": {"net_doping_per_cm3": [1e+18, 1e+19, 1e+20, 1e+21], "seebeck_coefficient_microvolt_per_K": {"300 K": [-423, -231, -79, null], "600 K": [-515, -318, -141, null], "900 K": [-569, -372, -185, -54]}, "seebeck_coefficient_with_scattering_by_density_of_states_microvolt_per_K": {"300 K": [-376, -187, -50, null], "600 K": [-464, -268, -97, null], "900 K": [-514, -317, -134, -32]}, "seebeck_coefficient_by_axis_microvolt_per_K": {"a": {"300 K": [-420, -228, -75, null], "600 K": [-506, -309, -128, null], "900 K": [-550, -352, -161, 12]}, "b": {"300 K": [-424, -232, -81, null], "600 K": [-518, -322, -145, null], "900 K": [-575, -378, -193, -63]}, "c": {"300 K": [-424, -232, -81, null], "600 K": [-518, -322, -145, null], "900 K": [-575, -378, -193, -62]}}, "conductivity_over_relaxation_time_1e18_per_ohm_m_s": {"300 K": [0.048, 0.47, 4.5, null], "600 K": [0.046, 0.45, 4.4, null], "900 K": [0.043, 0.43, 4.1, 31]}, "conductivity_over_relaxation_time_by_axis_1e18_per_ohm_m_s": {"a": {"300 K": [0.039, 0.39, 3.5, null], "600 K": [0.036, 0.36, 3.3, null], "900 K": [0.032, 0.32, 2.9, 10]}, "b": {"300 K": [0.052, 0.52, 5.0, null], "600 K": [0.05, 0.5, 4.9, null], "900 K": [0.049, 0.49, 4.8, 41]}, "c": {"300 K": [0.052, 0.52, 5.0, null], "600 K": [0.05, 0.5, 4.9, null], "900 K": [0.049, 0.49, 4.8, 41]}}, "fermi_level_above_the_conduction_band_bottom_eV": {"300 K": [-0.06, 0.0, 0.13, null], "600 K": [-0.18, -0.06, 0.11, null], "900 K": [-0.32, -0.14, 0.08, 0.5]}, "conductivity_mass_in_electron_masses": {"300 K": [0.59, 0.59, 0.63, null], "600 K": [0.62, 0.62, 0.65, null], "900 K": [0.65, 0.65, 0.68, 0.92]}, "seebeck_mass_in_electron_masses": {"300 K": [0.58, 0.58, 0.59, null], "600 K": [0.59, 0.59, 0.6, null], "900 K": [0.6, 0.6, 0.61, 0.61]}, "highest_power_factor_over_relaxation_time_1e10_W_per_m_K2_s": {"300 K": 3.1, "600 K": 8.6, "900 K": 15}, "doping_at_that_power_factor_per_cm3": {"300 K": 4e+19, "600 K": 1e+20, "900 K": 2e+20}, "seebeck_coefficient_at_that_power_factor_microvolt_per_K": {"300 K": -130, "600 K": -136, "900 K": -142}, "gap_of_these_bands_eV": 7.41}, "ground_state": {"method": "r²SCAN", "program": "dft", "energy_above_hull_meV_per_atom": 0, "magnetic_order": "none"}, "notes_on_the_results": {"notes": ["The bands are r²SCAN's, corrected by a fit to HSE06's own levels at 36 k-points. Near the edges the fit misses a point that is left out of it by about 5 meV, on average.", "The bands have a gap of 7.41 eV, against a gap of 5.77 eV in r²SCAN with spin–orbit coupling.", "Within 0.3 eV of their bottom, the conduction bands have minima at Γ (one valley).", "The sums count the calculated bands' states within 1.2 eV of the band edges, with BoltzTraP2's limit on the Fermi function's argument (fd._FD_XMAX) set to 60. For the second set, our script finds the mean squared velocity at each energy in bins of 0.005 meV, on up to eight randomly shifted k-meshes.", "BoltzTraP2 interpolated the bands from 458 k-points that symmetry leaves distinct, and misses further points near the edges by about 1 meV. The crystal's lattice planes lie up to 8.1 Å apart, so each k-point near a band edge was put on a line of 16 across the zone, at right angles to those planes. As a check, the sums were repeated with lines of half as many, and with a Fourier series that is smoother from one line to the next, each time with other random shifts. That changes the given tables of Seebeck coefficients and conductivities by 1% or less, with a coefficient's size taken as at least 86 μV/K and at most 500.", "A null Seebeck coefficient at one doping is where the Fermi level would lie over 0.5 eV beyond the gap, which wasn't calculated."]}, "run_times": {"this_property": ["r²SCAN+SOC single point with band energies, 5 runs (18 atoms, 36 k-points): from 8 s (bands at 6 k-points) to 37 s (bands at 77 k-points) on 16 vCPUs (AMD EPYC), summing to 1.7 min.", "Gaussian-process model of a hybrid's correction to the bands, 3 runs: 1 to 2 s each on 4 vCPUs, summing to 4 s.", "HSE06+SOC single point with band energies, 2 runs (18 atoms, 15 k-points, light settings): 74 s (bands at 12 k-points) and 76 s (bands at 18 k-points) on 16 vCPUs (AMD EPYC).", "r²SCAN+SOC single point with band energies, 3 runs (18 atoms, 36 k-points): from 78 s to 3.5 min (both of those: bands at 92 k-points) on 16 vCPUs (Intel Xeon), summing to 6.2 min.", "BoltzTraP2, band interpolation and Boltzmann transport, 3 runs (18 atoms): from 17 s (12 bands, 268 irreducible k-points) to 25 s (13 bands, 458 irreducible k-points) on 4 vCPUs (AMD EPYC), summing to 64 s.", "BoltzTraP2, band interpolation and search for valleys (18 atoms, 13 bands, 187 irreducible k-points): 3 s on 4 vCPUs (AMD EPYC).", "Together these used 2.9 vCPU-hours."]}}